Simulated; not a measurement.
{"formula": "LiAmSe2", "space_group": "R-3m", "property": "Bader charges", "method": {"name": "r²SCAN, with Bader's analysis of the density", "program": "our DFT code", "known_error": "In our tests on over 100 crystals, our DFT code's and VASP's mean charges of an element differed by 0.01 e in the median, and by about 0.3 e at most, in perchlorates, where our DFT code's match a calculation with all the electrons."}, "notes": ["A Bader charge is not an oxidation state: in a salt it's usually smaller, and in an alloy it also counts how the atoms share the space.", "Our own script averages the atoms' charges, and gives any maximum of the density on a bond between two like atoms of a non-metal or metalloid to those atoms.", "Electrons between the atoms, as in an electride, count as an atom's unless the density has a maximum there.", "The values leave out spin–orbit coupling.", "The remaining notes are on the crystal's structure and ground state.", "Nearly all the compounds of Am from which the hull is built are copies of like elements' compounds, so a missing competing phase is likelier than usual.", "A partly filled 5f shell has several states in r²SCAN, and a calculation can end in one that is up to 0.1 eV per atom above the lowest, with another gap and another ranking of the magnetic orders. In our tests against measurement, r²SCAN bound trivalent americium too weakly, by about 0.8 eV for each Am atom, and tetravalent by 0.4. So it can make americium divalent where it really isn't.", "The ground state's moments on americium are the spins alone, without the orbital moments that spin–orbit coupling brings. In trivalent americium, the usual kind, the orbital moment cancels the spin, so americium may really have no moment.", "r²SCAN puts the filled 5f levels of americium too high and the empty ones too low, which can close a gap, and then makes its magnetic order unreliable.", "r²SCAN can give a metal moments that are too large, or that the real one lacks, and can choose the wrong order."], "values": {"mean_charges_e": {"Li": 0.91, "Am": 1.62, "Se": -1.26}, "mean_basin_volumes_Å3": {"Li": 4.2, "Am": 20.9, "Se": 35.8}}, "structure": {"cell": {"a": 4.18, "c": 19.181}, "sites": [["Li", "3a", 0, 0, 0], ["Am", "3b", 0, 0, 0.5], ["Se", "6c", 0, 0, 0.2515]], "relaxed_in": "r²SCAN", "starting_structure": "a guess, made by putting other elements into another crystal's structure, with its cell estimated from like compounds, by learned potentials and a fit to DFT's volumes"}, "ground_state": {"method": "r²SCAN", "program": "our DFT code", "energy_above_hull_meV_per_atom": 14, "magnetic_order": "ferromagnetic"}, "run_times": {"this_property": ["Our DFT code, r²SCAN single point with Bader charges (4 atoms, 2,704 k-points, spin-polarised): 43 s on 16 vCPUs (Intel Xeon)."]}}